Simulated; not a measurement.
{"material": "amorphous Ti₃₀Si₂₆Ta₂₅Nb₁₉ oxide", "family": "optical oxide films and glasses", "design": {"base": "Ti", "second": "Ta", "second_percent": 25, "third": "Si", "third_percent": 26, "fourth": "Nb", "fourth_percent": 19}, "nominal_atomic_percent": {"Nb": 5.9, "O": 68.94, "Si": 8.07, "Ta": 7.76, "Ti": 9.32}, "method": "One cell of this glass, which learned potentials quenched from the melt and DFT then relaxed. One cell's values scatter about the glass's. Springs kept the hot anions from pairing. So fast a quench leaves more disorder than a real glass has, and the composition may really crystallise or unmix. VASP then calculated the cells in r²SCAN+rVV10 at one k-point, without spin. A cell counts as relaxed if no force is over 0.15 eV/Å. A learned potential proposes how the ions follow a strain or a field, and directions in which it slides are pinned. That can leave one cell's modulus a fifth too high. The moduli are Voigt's averages, an upper bound. Neighbours are counted within 1.32 times the cation's usual distance to its three nearest anions, and their means are over the cations. The mean bond length averages each kind of bond's median. The formation energy is from the elements' crystals and molecules, whose runs had their own cutoff and k-meshes, with no correction. The electrons' responses are plain r²SCAN's. The spectrum is of independent electrons on a finer mesh, with the empty bands raised by HSE06's shift. Tauc's line is fitted where α is 30,000 to 200,000 per cm, and no gap is given where it ends well below the cells' lowest transitions. The index is at 633 nm, from ε∞ in a finite field, with that spectrum's dispersion.", "check_against_measurements": {"summary": "Against measurements on dense films and bulk glasses of oxides and oxynitrides, this method's mean error, and its root-mean-square error in a change, were: density 1% low and 5% (45 cases); Young's modulus 18% low and 21% (29 cases); index 1% high and 3% (34 cases); dielectric constant κ 3% low and 37% (76 cases); Tauc gap 13% low and 23% (31 cases, and 1 with no value). Over amorphous materials of all sorts, they were 1% high and 2% for 50 bond lengths, and 1% high and 13% for 53 coordination numbers. No formation energy or thermal conductivity was compared.", "properties": {"density": {"bar": "met", "least_change_taken_as_resolved": "12%"}, "Young's modulus": {"bar": "missed, with an error in a change of 21% (23% among films), against a bar of 11% and 64% for predicting no change", "least_change_taken_as_resolved": "26%"}, "refractive index": {"bar": "missed, with an error in a change of 4.1% among films, against a bar of 3.5% and 19% for predicting no change", "least_change_taken_as_resolved": "7%"}, "dielectric constant κ": {"bar": "missed, with an error in a change of 37% (45% among films), against a bar of 15% and 90% for predicting no change", "least_change_taken_as_resolved": "57%"}, "Tauc gap": {"bar": "missed, with an error in a change of 23%, against a bar of 9% and 39% for predicting no change", "least_change_taken_as_resolved": "26%"}, "mean bond length": {"bar": "missed, with an error in a change of 2.7% among films, against a bar of 2% and 22% for predicting no change", "least_change_taken_as_resolved": "4%"}, "mean coordination number": {"bar": "missed, with an error in a change of 13% (15% among films), against a bar of 10% and 69% for predicting no change", "least_change_taken_as_resolved": "17%"}}}, "atoms_in_the_cell": {"Nb": 6, "O": 71, "Si": 8, "Ta": 8, "Ti": 10}, "density_g_per_cm3": 4.265, "youngs_modulus_gpa": 80.893, "mean_coordination": 5.188, "mean_bond_length_angstrom": 1.877, "formation_energy_ev_per_atom": -3.032, "static_dielectric_constant": 14.152, "refractive_index": 1.98, "tauc_gap_ev": 4.318, "bulk_modulus_gpa": 58.691, "shear_modulus_gpa": 31.84, "electronic_dielectric_constant": 3.745, "hse06_gap_between_levels_at_gamma_ev": 4.144, "failures": [], "structure_from_the_learned_potential": {"cubic_cell_side_angstrom": 11.416, "positions_angstrom": {"Nb": [[3.798, 0.933, 0.936], [1.567, 2.963, 2.498], [0.955, 2.817, 5.784], [4.426, 7.648, 2.675], [5.166, 10.824, 4.104], [2.847, 1.163, 8.473]], "O": [[1.057, 4.876, 2.955], [6.591, 3.864, 10.745], [3.516, 3.263, 8.811], [8.738, 0.467, 5.853], [4.315, 0.2, 7.714], [0.052, 2.932, 1.442], [4.783, 1.188, 4.756], [3.118, 6.005, 10.527], [8.167, 8.438, 5.44], [1.049, 4.329, 9.912], [8.224, 6.981, 0.332], [2.275, 4.041, 0.694], [7.137, 6.065, 6.425], [4.519, 6.797, 5.967], [8.403, 0.86, 10.706], [1.897, 10.946, 8.272], [10.423, 2.434, 10.507], [9.635, 0.779, 8.435], [3.998, 9.797, 5.598], [6.359, 10.46, 8.805], [10.854, 10.728, 6.68], [2.959, 10.782, 0.148], [3.802, 1.275, 10.195], [2.783, 3.84, 4.375], [2.284, 1.865, 6.737], [10.316, 5.349, 7.637], [0.683, 7.234, 0.327], [6.389, 10.532, 5.9], [8.617, 6.956, 3.002], [3.411, 2.177, 2.608], [4.008, 5.818, 8.181], [5.784, 3.248, 2.936], [11.333, 4.395, 5.287], [5.888, 7.608, 1.383], [6.113, 4.161, 8.324], [2.495, 8.485, 10.215], [9.577, 9.804, 3.97], [4.876, 2.574, 0.47], [1.317, 1.644, 9.596], [8.829, 7.533, 7.84], [10.195, 5.602, 1.451], [10.88, 1.954, 6.483], [8.195, 5.504, 9.32], [4.727, 5.194, 0.969], [1.935, 6.308, 5.529], [6.373, 8.349, 7.34], [1.517, 4.272, 7.153], [7.48, 9.568, 10.997], [7.586, 4.861, 1.692], [3.903, 8.568, 7.874], [0.915, 2.037, 4.04], [5.374, 8.853, 3.662], [8.415, 2.97, 8.978], [4.82, 8.877, 10.639], [4.406, 5.912, 3.519], [1.952, 1.619, 0.802], [5.075, 3.968, 5.678], [6.178, 1.534, 9.437], [5.846, 6.878, 9.776], [1.42, 6.553, 8.435], [2.894, 7.932, 3.977], [6.995, 11.033, 3.561], [3.432, 8.647, 1.404], [4.251, 11.203, 2.549], [5.599, 0.101, 0.379], [10.601, 7.107, 5.574], [0.007, 9.093, 9.177], [11.294, 7.639, 3.007], [10.38, 6.744, 9.826], [1.439, 8.681, 6.558], [2.583, 6.323, 1.862]], "Si": [[7.636, 7.601, 6.75], [8.652, 6.059, 1.612], [3.389, 9.273, 11.348], [9.981, 0.654, 6.865], [9.244, 1.771, 9.656], [9.44, 6.249, 8.631], [3.148, 5.393, 0.623], [7.383, 4.14, 9.347]], "Ta": [[6.791, 11.328, 10.429], [5.42, 5.321, 6.831], [0.69, 7.509, 9.891], [6.677, 7.9, 11.17], [0.801, 2.788, 10.978], [5.266, 9.972, 7.35], [3.091, 8.062, 5.861], [9.778, 7.943, 4.134]], "Ti": [[4.09, 7.353, 9.379], [0.381, 6.35, 1.869], [8.07, 10.471, 4.912], [2.602, 5.664, 3.902], [2.355, 4.777, 8.688], [0.664, 9.864, 7.662], [6.026, 3.992, 1.272], [5.032, 2.742, 9.954], [0.216, 5.726, 6.407], [4.517, 2.862, 4.138]]}}, "structure_relaxed_by_dft": {"cubic_cell_side_angstrom": 11.439, "positions_angstrom": {"Nb": [[3.813, 0.943, 0.946], [1.558, 2.96, 2.486], [1.0, 2.836, 5.774], [4.408, 7.666, 2.674], [5.178, 10.849, 4.115], [2.844, 1.161, 8.497]], "O": [[1.079, 4.869, 2.951], [6.611, 3.875, 10.781], [3.526, 3.288, 8.839], [8.765, 0.457, 5.863], [4.309, 0.18, 7.762], [0.043, 2.933, 1.424], [4.793, 1.196, 4.765], [3.126, 6.014, 10.544], [8.179, 8.443, 5.451], [1.041, 4.36, 9.922], [8.211, 6.984, 0.347], [2.278, 4.054, 0.679], [7.143, 6.079, 6.455], [4.538, 6.815, 5.978], [8.431, 0.85, 10.696], [1.89, 10.97, 8.324], [10.451, 2.453, 10.504], [9.676, 0.814, 8.426], [4.019, 9.817, 5.608], [6.391, 10.487, 8.81], [10.894, 10.751, 6.688], [2.966, 10.818, 0.126], [3.8, 1.312, 10.229], [2.773, 3.843, 4.434], [2.309, 1.88, 6.76], [10.345, 5.369, 7.648], [0.705, 7.23, 0.332], [6.401, 10.548, 5.903], [8.637, 6.963, 3.018], [3.419, 2.209, 2.615], [4.002, 5.838, 8.188], [5.784, 3.268, 2.96], [11.397, 4.413, 5.295], [5.866, 7.599, 1.386], [6.109, 4.171, 8.359], [2.505, 8.49, 10.239], [9.603, 9.815, 3.994], [4.902, 2.577, 0.491], [1.322, 1.657, 9.617], [8.849, 7.55, 7.861], [10.208, 5.605, 1.448], [10.939, 1.955, 6.456], [8.205, 5.519, 9.329], [4.739, 5.192, 0.964], [1.95, 6.334, 5.558], [6.385, 8.371, 7.363], [1.528, 4.284, 7.174], [7.473, 9.581, 11.045], [7.603, 4.857, 1.714], [3.91, 8.589, 7.891], [0.923, 2.046, 4.03], [5.365, 8.893, 3.643], [8.418, 2.981, 9.0], [4.821, 8.894, 10.669], [4.393, 5.904, 3.52], [1.96, 1.635, 0.806], [5.078, 3.98, 5.699], [6.188, 1.545, 9.469], [5.836, 6.895, 9.781], [1.43, 6.574, 8.441], [2.9, 7.95, 3.991], [7.005, 11.065, 3.576], [3.413, 8.669, 1.409], [4.258, 11.249, 2.544], [5.594, 0.1, 0.353], [10.639, 7.126, 5.598], [0.013, 9.09, 9.195], [11.313, 7.618, 3.013], [10.409, 6.735, 9.854], [1.449, 8.708, 6.579], [2.604, 6.331, 1.862]], "Si": [[7.648, 7.617, 6.773], [8.662, 6.065, 1.626], [3.386, 9.301, 11.372], [10.029, 0.667, 6.857], [9.269, 1.785, 9.658], [9.46, 6.262, 8.651], [3.162, 5.402, 0.619], [7.389, 4.154, 9.373]], "Ta": [[6.814, 11.339, 10.441], [5.426, 5.332, 6.856], [0.695, 7.506, 9.91], [6.667, 7.91, 11.196], [0.804, 2.813, 10.991], [5.278, 9.991, 7.36], [3.104, 8.075, 5.886], [9.798, 7.951, 4.153]], "Ti": [[4.087, 7.369, 9.401], [0.374, 6.344, 1.861], [8.098, 10.49, 4.917], [2.612, 5.662, 3.927], [2.369, 4.777, 8.705], [0.666, 9.882, 7.687], [6.042, 3.993, 1.289], [5.048, 2.754, 9.982], [0.234, 5.746, 6.433], [4.515, 2.873, 4.157]]}}, "run_times": ["melt and quench on the learned potential PET-MAD-S 1.6 (with VASP's single points, to correct its pressure), 6 runs (100 to 103 atoms): 4,475 to 7,613 s each on 4 vCPUs (AMD EPYC, Intel Xeon).", "r²SCAN+rVV10 relaxation in VASP, 6 runs (100 to 103 atoms): 353 to 2,531 s each on 16 vCPUs (AMD EPYC, Intel Xeon).", "r²SCAN response to a field in VASP, 4 runs (100 to 103 atoms): 2,067 to 3,772 s each on 16 vCPUs (AMD EPYC).", "r²SCAN+rVV10 force constants in VASP, 4 runs (100 to 103 atoms): 532 to 883 s each on 16 vCPUs (AMD EPYC).", "r²SCAN+rVV10 elastic constants in VASP, 6 runs (100 to 103 atoms): 902 to 4,324 s each on 16 vCPUs (AMD EPYC, Intel Xeon).", "HSE06 levels in VASP, 4 runs (100 to 103 atoms): 202 to 349 s each on 16 vCPUs (AMD EPYC, Intel Xeon).", "r²SCAN optical spectrum in VASP, 4 runs (100 to 103 atoms): 577 to 1,086 s each on 16 vCPUs (AMD EPYC).", "r²SCAN response to a field in VASP (again, by damped steps, as the Born charges had missed their sum rule) (100 atoms): 3,472 s on 16 vCPUs (Intel Xeon)."]}